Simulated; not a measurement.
{"fragment": "CH2C(O)CHC(CH2)O", "formula": "C5H5O2", "face": "Rh(100)", "about": "Part of a network of reactions for the thermal atomic layer deposition of Rh on itself. The slab was cut from the crystal at rev-vdW-DF2's lattice (a = 3.811 Å), and is 7.6 Å thick, with its lowest 60% of atoms held. In rev-vdW-DF2 its surface energy is 14% above that of the lowest face that was tried, (111). In rev-vdW-DF2's tests of this slab with Cl, CO and an adatom, a finer k-mesh than the energies' moved an energy of adsorption by up to 0.01 eV (0.6%), a wider cell (where the site was the same) by 0.007 eV (0.4%), and more held layers by 0.02 eV (1.1%), where the percentages are of those energies' mean size.", "method": "Plane-wave PAW DFT. rev-vdW-DF2 made the structures and vibrations, from starts that learned potentials proposed, and r²SCAN+rVV10, optB88-vdW and RPBE are single points on those structures. optB88-vdW is close kin to rev-vdW-DF2, so their agreement shows little, and RPBE has no dispersion, so it binds large fragments too weakly. A star marks what is adsorbed. Each fragment is alone in its cell on a clean face, where a film that grows is crowded and rough. Energies are electronic, with no zero-point energy unless they say so. The slab is Rh80, with its lowest 48 atoms held, in a cell of 1.16 nm² by 22.5 Å, with a dipole correction. Its k-mesh is 2×2 shifted for structures and 3×3 for energies, which are extrapolated from a Gaussian smearing of 0.2 eV. Each energy had a search for lower electronic states. rev-vdW-DF2's also tested for a magnet, and the other methods have spin only where it found one. Free molecules and solids were relaxed in rev-vdW-DF2 too, in cells and meshes of their own, and each method has one cutoff for them and the slab. Atoms count as bonded within 1.22 times the sum of their covalent radii plus 0.1 Å, and hollows of different stacking aren't told apart. Wavenumbers are with the slab held still, so by the reduced mass the stretch of a bond to one of its atoms is too low, by up to about half where that atom is much the lighter.", "search": "The learned potential PET-MAD relaxed 112 starts, which were made by docking it at random sites. It then tried 96 changes to the lowest. Another learned potential relaxed 144 more starts. DFT relaxed 4 of the proposed structures.", "known_errors": ["Against 9 binding energies of H, O and small molecules on Ru, Rh and Ir, derived from measurements, the mean absolute error was 0.33 eV (29% of the mean size) in rev-vdW-DF2, 0.49 (43%) in r²SCAN+rVV10, 0.33 (29%) in optB88-vdW and 0.29 (25%) in RPBE. In rev-vdW-DF2, all of them were too strong. RPBE's error is mostly that of NH₃ and two alkanes, which it binds too weakly or not at all. In rev-vdW-DF2, 7 differences between them of over 0.2 eV (0.61 on average) were 25% off, and 100% had the right sign. So rev-vdW-DF2 missed our pass mark (0.2 eV and 25%, with differences under 50% off and 85% right in sign). Trends between faces are barely tested. No measured case had a halogen, a precursor or a large ligand, or was on Mo or a compound.", "A random 75 early fragments were searched again, about three times as hard and from another seed. In rev-vdW-DF2 that found a state over 0.1 eV lower (3% of a mean formation energy) in 6 of them, by at most 0.8 eV. The larger ones among them had had about 50 to 65 starts on PET-MAD, where later ones have 112."], "first_starts_that_became_something_else_on_PET-MAD": {"CH2C(O)CHC(CH)O* + H*": 4, "cyclo[C(O)CH(C(CH2)(O))CH2]*": 3, "CH2C(O)CHCH2CO*": 1}, "formation_energy_eV": {"reaction": "5 CH4(g) + 2 H2O(g) → CH2C(O)CHC(CH2)O* + 9.5 H2(g)", "rev-vdW-DF2": 3.9, "r²SCAN+rVV10": 4.12, "optB88-vdW": 3.82, "RPBE": 6.66, "range": "2.84 eV, 61% of their mean size (0.30 eV without RPBE)", "signs": "agree"}, "in_rev-vdW-DF2": {"bonded": "C to 1 Rh (×3); O to 2 Rh (×2)", "bonds_to_the_slab_Å": {"C1–Rh(s)": [2.13], "O5–Rh(s)": [2.15, 2.16], "C6–Rh(s)": [2.12], "C9–Rh(s)": [2.13], "O12–Rh(s)": [2.15, 2.16]}, "own_bonds_Å": {"C1–C4": 1.44, "C4–O5": 1.34, "C4–C6": 1.46, "C6–C8": 1.46, "C8–C9": 1.44, "C8–O12": 1.34}, "bader_charge_e": -0.91, "bader_charges_e": {"C1": -0.1, "C4": 0.59, "O5": -1.02, "C6": -0.1, "C8": 0.59, "C9": -0.1, "O12": -1.02}, "work_function_eV": {"clean": 5.37, "with_it": 4.78}, "d_band_centre_of_the_bonded_atoms_when_clean_eV": -1.69, "largest_move_of_a_slab_atom_Å": 0.15, "wavenumbers_cm-1": "116 155 177 251 270 291 378 383 398 410 420 523 557 602 648 697 703 798 851 894 909 910 972 999 1145 1241 1263 1271 1383 1410 1417 3002 3002 3050 3085 3085", "poses_and_their_eV_above_it_on_the_structures_mesh": [["C to 1 Rh (×3); O to 2 Rh (×2)", 0.0], ["C to 1 Rh (×5); O to 2 Rh (×2)", 0.33], ["C to 1 Rh (×4); O to 2 Rh; C to 2 Rh; H to 1 Rh; O to 1 Rh", 0.4], ["C to 1 Rh (×5); O to 1 Rh; O to 2 Rh", 0.45]], "structure_Å": "C1 0.00 0.00 2.18; H2 0.59 0.86 2.50; H3 -0.97 -0.11 2.68; C4 0.75 -1.21 1.96; O5 2.05 -1.11 1.67; C6 0.12 -2.52 2.12; H7 -0.83 -2.51 2.66; C8 0.75 -3.82 1.96; C9 0.00 -5.03 2.18; H10 0.59 -5.89 2.51; H11 -0.97 -4.92 2.67; O12 2.05 -3.93 1.67; Rh(s) -0.29 0.20 0.08; Rh(s) 2.47 0.25 0.06; Rh(s) 2.55 -2.52 0.11; Rh(s) -0.32 -2.52 0.05; Rh(s) -0.29 -5.24 0.08; Rh(s) 2.47 -5.29 0.06"}, "run_times": ["a search for a fragment's poses with the learned potential PET-MAD (92 atoms): 1,047 s on 16 vCPUs (AMD EPYC).", "relaxations with a learned potential, and not DFT (92 atoms): 33 s on one shared H100.", "rev-vdW-DF2 relaxation of a slab, 5 runs (80 to 92 atoms): 67 to 140 s each on 16 vCPUs (AMD EPYC, Intel Xeon).", "rev-vdW-DF2 single point on a slab, with a search for lower electronic states, 3 runs (80 to 92 atoms): 26 to 531 s each on 16 vCPUs (AMD EPYC).", "r²SCAN+rVV10 single point on a slab, with a search for lower electronic states, 2 runs (80 to 92 atoms): 186 to 309 s each on 16 vCPUs (AMD EPYC, Intel Xeon).", "optB88-vdW single point on a slab, with a search for lower electronic states, 2 runs (80 to 92 atoms): 98 to 127 s each on 16 vCPUs (Intel Xeon).", "RPBE single point on a slab, with a search for lower electronic states, 2 runs (80 to 92 atoms): 41 to 65 s each on 16 vCPUs (AMD EPYC, Intel Xeon).", "rev-vdW-DF2 force constants of an adsorbate by finite differences in the DFT code, 2 runs (92 atoms): 778 to 1,153 s each on 16 vCPUs (AMD EPYC, Intel Xeon)."]}